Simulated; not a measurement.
{"material": "amorphous Al₂Hf₂O₇ on Si", "family": "amorphous insulators on silicon, germanium and other cubic channels", "design": {"channel": "Si", "host": "Al", "guest": "Hf", "share": 0.5, "nitrogen": 0}, "what": "one periodic stack of amorphous Al₂Hf₂O₇ and Si(001), with two interfaces", "formula": "Al22Hf22O93Si88", "method": "A stack is periodic, with two abrupt interfaces on Si(001), and has no native oxide, interlayer, hydrogen or fixed charge. The insulator has just enough extra anions to take the electrons of the faces' cut bonds. The insulator was melted and quenched between the faces by the learned potential PET-MAD, with every mass set to 25 u, under restraints that keep the channel whole, its back bonds free of anions, the anions apart and the film unpolarised. Then r²SCAN relaxed it for up to about eight steps at one k-point, with the channel's inner planes held, and lined up the two sides by the potentials at their atoms. The insulator's edges are medians over 6 cells of the glass alone, which PET-MAD quenched and r²SCAN relaxed. They are from PBE0 with 1/ε∞ of exact exchange, in one snapshot of PET-MAD's zero-point and 300 K vibrations. The channel's edges are HSE06's at r²SCAN's lattice, with the valence edge raised as spin–orbit coupling raises r²SCAN's. The code is our DFT code, but for the channel's lattice and spin–orbit shift and the glass's ε∞, which are VASP's.", "check_against_measurements": {"summary": "This method failed its check, against internal photoemission from one group on 12 channels and photoemission from seven groups on silicon. Between channels, a change in the insulator's conduction edge over the channel's valence edge was 0.68 eV off (root mean square), where 0.5 was allowed and predicting no change gives 0.70. A change of insulator was 0.69 eV off for electrons, against 0.64, and 0.87 for holes, against 0.92. Without silica, both were about twice as far off as predicting no change. Against internal photoemission, the conduction edges of insulators other than silica lay 0.5 eV too low on silicon, on average, and 0.5 eV too high on germanium. Barriers for holes were 0.7 eV too high on average, and Al₂O₃'s and HfO₂'s on silicon 0.9 to 2.3 eV too high. Nine of the alloy channels weren't compared, SiGe among them. The channel's gap, which the barrier for electrons subtracts, is unchecked, as are the density, the permittivity and the bonds.", "properties": {}}, "caveats": ["The potential feels no long-range field, and it sets where the ions near the interface end up, and so the interface's dipole. Melting eight pairs again in r²SCAN moved their mean barriers by up to 0.7 eV, and the standard errors leave that out.", "A stack has a gap if r²SCAN gives it over 0.3 eV at its one k-point. The others are averaged in, and the mean is unsound if they are the majority.", "By our own rule, a cell is partly crystallised if its cations' strongest Bragg peak is over half a perfect crystal's. Glassy ones have 0.15 to 0.4 of it, and some lie between.", "The hybrid's gaps of these glasses can miss those of real films by about 2 eV either way. Silica's is 9.9 eV against a measured 8.9 (Afanas'ev and Stesmans, 2000)."], "against_photoemission": "In this design's mean, the insulator's conduction edge over the channel's valence edge is 0.53 eV below one group's measured value, and the barrier for holes is 1.50 eV above one group's measured value.", "this_stack": {"electron_barrier_ev": 1.312, "hole_barrier_ev": null, "r2scan_gap_at_one_k_point_ev": 1.032}, "mean_of_all_stacks": {"electron_barrier_ev": 1.531, "hole_barrier_ev": null, "percent_with_a_gap": 100.0}, "partly_crystallised": false, "strongest_bragg_peak_of_the_cations": 0.274, "mean_atom_of_the_channel_faces": {"bonds_to_insulator_anions": 2.0, "bonds_to_insulator_cations": 0.0, "bonds_along_the_face": 0.0, "share_with_under_four_bonds": 0.0}, "largest_force_left_ev_angstrom": 0.128, "quench_ps": 13.8, "structure_from_learned_potential": {"lattice_angstrom": [[10.88, 0.0, 0.0], [0.0, 10.88, 0.0], [0.0, 0.0, 31.316]], "sites_fractional": [["Si", 0.0298, 0.0259, 0.4359], ["Si", 0.2304, 0.236, 0.436], ["Si", 0.9729, 0.4764, 0.4325], ["Si", 0.2808, 0.7699, 0.4364], ["Si", 0.4756, 0.9876, 0.4374], ["Si", 0.7657, 0.2735, 0.4396], ["Si", 0.5271, 0.5225, 0.4337], ["Si", 0.7315, 0.7282, 0.4343], ["Si", 0.1224, 0.3737, 0.3912], ["Si", 0.3722, 0.1272, 0.3921], ["Si", 0.1309, 0.8755, 0.3934], ["Si", 0.3803, 0.627, 0.3914], ["Si", 0.6291, 0.3751, 0.3916], ["Si", 0.8749, 0.128, 0.3953], ["Si", 0.624, 0.88, 0.3944], ["Si", 0.8727, 0.6241, 0.39], ["Si", 0.998, 0.2484, 0.348], ["Si", 0.2509, 0.0009, 0.3477], ["Si", 0.0025, 0.752, 0.349], ["Si", 0.2502, 0.5012, 0.3489], ["Si", 0.5005, 0.2507, 0.3488], ["Si", 0.7515, 0.0019, 0.35], ["Si", 0.5033, 0.7538, 0.348], ["Si", 0.7495, 0.4991, 0.3466], ["Si", 0.125, 0.125, 0.304], ["Si", 0.375, 0.375, 0.304], ["Si", 0.125, 0.625, 0.304], ["Si", 0.375, 0.875, 0.304], ["Si", 0.625, 0.125, 0.304], ["Si", 0.875, 0.375, 0.304], ["Si", 0.625, 0.625, 0.304], ["Si", 0.875, 0.875, 0.304], ["Si", 0.0, 0.0, 0.2606], ["Si", 0.25, 0.25, 0.2606], ["Si", 0.0, 0.5, 0.2606], ["Si", 0.25, 0.75, 0.2606], ["Si", 0.5, 0.0, 0.2606], ["Si", 0.75, 0.25, 0.2606], ["Si", 0.5, 0.5, 0.2606], ["Si", 0.75, 0.75, 0.2606], ["Si", 0.125, 0.375, 0.2171], ["Si", 0.375, 0.125, 0.2171], ["Si", 0.125, 0.875, 0.2171], ["Si", 0.375, 0.625, 0.2171], ["Si", 0.625, 0.375, 0.2171], ["Si", 0.875, 0.125, 0.2171], ["Si", 0.625, 0.875, 0.2171], ["Si", 0.875, 0.625, 0.2171], ["Si", 0.0, 0.25, 0.1737], ["Si", 0.25, 0.0, 0.1737], ["Si", 0.0, 0.75, 0.1737], ["Si", 0.25, 0.5, 0.1737], ["Si", 0.5, 0.25, 0.1737], ["Si", 0.75, 0.0, 0.1737], ["Si", 0.5, 0.75, 0.1737], ["Si", 0.75, 0.5, 0.1737], ["Si", 0.125, 0.125, 0.1303], ["Si", 0.375, 0.375, 0.1303], ["Si", 0.125, 0.625, 0.1303], ["Si", 0.375, 0.875, 0.1303], ["Si", 0.625, 0.125, 0.1303], ["Si", 0.875, 0.375, 0.1303], ["Si", 0.625, 0.625, 0.1303], ["Si", 0.875, 0.875, 0.1303], ["Si", 0.0018, 0.9978, 0.0904], ["Si", 0.252, 0.2488, 0.0901], ["Si", 0.9926, 0.5078, 0.0849], ["Si", 0.2527, 0.7477, 0.0847], ["Si", 0.5047, 0.9953, 0.0843], ["Si", 0.7441, 0.2566, 0.086], ["Si", 0.4938, 0.5028, 0.0872], ["Si", 0.7508, 0.7504, 0.0822], ["Si", 0.1245, 0.3725, 0.0498], ["Si", 0.378, 0.131, 0.0463], ["Si", 0.1221, 0.8777, 0.0455], ["Si", 0.3747, 0.6191, 0.0386], ["Si", 0.6116, 0.3818, 0.0419], ["Si", 0.8774, 0.1232, 0.0499], ["Si", 0.6262, 0.8738, 0.0347], ["Si", 0.8792, 0.6334, 0.0336], ["Si", 0.0234, 0.2257, 0.0086], ["Si", 0.231, 0.026, 0.0078], ["Si", 0.9929, 0.7968, 0.9916], ["Si", 0.2507, 0.4695, 0.0012], ["Si", 0.4654, 0.2713, 0.9978], ["Si", 0.7816, 0.9994, 0.0001], ["Si", 0.5163, 0.7204, 0.99], ["Si", 0.722, 0.516, 0.9966], ["O", 0.641, 0.938, 0.8142], ["O", 0.8639, 0.1272, 0.884], ["O", 0.6771, 0.6601, 0.793], ["Al", 0.5679, 0.8996, 0.8662], ["Hf", 0.4859, 0.2147, 0.6051], ["O", 0.6385, 0.631, 0.9658], ["O", 0.2046, 0.5689, 0.7986], ["O", 0.2315, 0.2622, 0.6792], ["O", 0.4291, 0.7545, 0.95], ["O", 0.2556, 0.3858, 0.8898], ["O", 0.1297, 0.1307, 0.4501], ["Al", 0.2225, 0.4074, 0.5835], ["O", 0.8065, 0.4105, 0.6431], ["O", 0.2628, 0.2543, 0.5924], ["Hf", 0.1437, 0.5931, 0.5182], ["Hf", 0.8877, 0.0386, 0.7385], ["Hf", 0.0092, 0.7203, 0.8871], ["O", 0.9821, 0.8492, 0.6787], ["Hf", 0.7411, 0.0158, 0.6001], ["O", 0.9605, 0.5872, 0.6661], ["O", 0.6052, 0.0438, 0.8848], ["O", 0.0753, 0.458, 0.5616], ["O", 0.9344, 0.8753, 0.8575], ["O", 0.1787, 0.1048, 0.8171], ["Hf", 0.8394, 0.229, 0.6544], ["Hf", 0.7259, 0.1505, 0.8381], ["Al", 0.6825, 0.5321, 0.7499], ["O", 0.8087, 0.3073, 0.8153], ["O", 0.164, 0.8603, 0.7972], ["O", 0.4643, 0.3616, 0.6368], ["Hf", 0.4645, 0.343, 0.7697], ["Hf", 0.1531, 0.9208, 0.679], ["O", 0.7967, 0.772, 0.6505], ["O", 0.8411, 0.4582, 0.7515], ["Hf", 0.921, 0.8361, 0.5163], ["Hf", 0.8907, 0.4689, 0.8424], ["O", 0.7507, 0.1077, 0.9662], ["Hf", 0.281, 0.8383, 0.9214], ["O", 0.4809, 0.273, 0.5397], ["O", 0.9686, 0.6834, 0.7441], ["O", 0.8824, 0.8977, 0.9819], ["Al", 0.1563, 0.2036, 0.6321], ["O", 0.4065, 0.8927, 0.8749], ["O", 0.5594, 0.1946, 0.8057], ["Hf", 0.792, 0.2552, 0.9307], ["O", 0.2893, 0.9632, 0.9662], ["O", 0.2826, 0.2986, 0.4787], ["Hf", 0.7892, 0.7993, 0.8134], ["O", 0.2366, 0.7048, 0.4807], ["O", 0.3602, 0.3746, 0.9862], ["O", 0.3403, 0.5589, 0.6749], ["O", 0.9071, 0.2244, 0.7221], ["O", 0.2162, 0.7513, 0.7128], ["O", 0.3689, 0.9926, 0.7959], ["O", 0.6453, 0.178, 0.648], ["Al", 0.3416, 0.1544, 0.695], ["O", 0.8943, 0.0764, 0.8031], ["O", 0.7043, 0.2284, 0.4838], ["O", 0.5604, 0.4574, 0.7182], ["Al", 0.9023, 0.3137, 0.7689], ["Al", 0.5841, 0.1645, 0.5128], ["O", 0.4045, 0.0924, 0.6464], ["Hf", 0.5301, 0.0416, 0.769], ["O", 0.313, 0.4047, 0.7378], ["Al", 0.4884, 0.4923, 0.6683], ["O", 0.0347, 0.541, 0.4742], ["O", 0.2992, 0.4831, 0.5417], ["O", 0.6, 0.4478, 0.7943], ["Al", 0.3072, 0.0079, 0.8492], ["O", 0.056, 0.5254, 0.874], ["Al", 0.2308, 0.4299, 0.6876], ["O", 0.1561, 0.4904, 0.9616], ["O", 0.9868, 0.9657, 0.4817], ["O", 0.908, 0.6584, 0.8312], ["O", 0.8195, 0.8616, 0.7522], ["O", 0.1706, 0.4644, 0.6342], ["O", 0.9013, 0.3725, 0.8946], ["O", 0.6126, 0.0961, 0.5643], ["Al", 0.4604, 0.9385, 0.6585], ["O", 0.1421, 0.7444, 0.6306], ["O", 0.2995, 0.3444, 0.8114], ["O", 0.8721, 0.6708, 0.9227], ["Al", 0.6547, 0.0467, 0.6861], ["Hf", 0.1374, 0.7135, 0.7661], ["Al", 0.2459, 0.2475, 0.8548], ["Hf", 0.0789, 0.3777, 0.9168], ["O", 0.7164, 0.5337, 0.8702], ["O", 0.5031, 0.2088, 0.9534], ["O", 0.5715, 0.5948, 0.6377], ["O", 0.0134, 0.2845, 0.6361], ["O", 0.653, 0.262, 0.8863], ["O", 0.1761, 0.9572, 0.8821], ["Hf", 0.276, 0.5442, 0.8583], ["Hf", 0.7443, 0.5947, 0.6446], ["O", 0.6279, 0.6273, 0.4477], ["O", 0.8174, 0.0383, 0.6727], ["O", 0.3695, 0.1506, 0.8728], ["O", 0.3424, 0.8399, 0.6521], ["O", 0.8718, 0.3773, 0.4508], ["Hf", 0.9625, 0.7612, 0.6175], ["Al", 0.3886, 0.3779, 0.5092], ["O", 0.0329, 0.3722, 0.7973], ["O", 0.8727, 0.6084, 0.594], ["O", 0.6096, 0.9429, 0.6379], ["O", 0.7957, 0.7685, 0.4798], ["Al", 0.1818, 0.4172, 0.7743], ["Al", 0.5987, 0.565, 0.8328], ["Hf", 0.0183, 0.0532, 0.8562], ["O", 0.4547, 0.1932, 0.7323], ["O", 0.7497, 0.414, 0.9608], ["Al", 0.2711, 0.6987, 0.6615], ["O", 0.4496, 0.5794, 0.8515], ["O", 0.1287, 0.128, 0.9927], ["O", 0.0662, 0.9945, 0.737], ["Al", 0.5155, 0.1709, 0.9001], ["O", 0.3777, 0.8783, 0.4503], ["O", 0.5183, 0.0536, 0.4808], ["Al", 0.7185, 0.6507, 0.9105], ["Hf", 0.9843, 0.4626, 0.6175], ["O", 0.2098, 0.6967, 0.8852], ["O", 0.1026, 0.2149, 0.8827], ["O", 0.8478, 0.1562, 0.5976], ["Al", 0.8593, 0.7663, 0.7065], ["O", 0.6981, 0.089, 0.7408], ["O", 0.4798, 0.4657, 0.4776], ["O", 0.0795, 0.786, 0.9478], ["O", 0.0422, 0.729, 0.5457], ["O", 0.1024, 0.47, 0.724], ["Al", 0.2079, 0.0023, 0.7708], ["O", 0.9722, 0.2808, 0.9632], ["O", 0.8649, 0.8891, 0.5747], ["O", 0.7531, 0.6299, 0.7098], ["Al", 0.9541, 0.5381, 0.7199], ["O", 0.5255, 0.9621, 0.7099], ["O", 0.6637, 0.771, 0.8756], ["O", 0.1295, 0.0486, 0.6375], ["O", 0.2762, 0.0236, 0.7179]]}, "structure_after_r2scan": {"lattice_angstrom": [[10.88, 0.0, 0.0], [0.0, 10.88, 0.0], [0.0, 0.0, 31.316]], "sites_fractional": [["Si", 0.0302, 0.0243, 0.4343], ["Si", 0.2304, 0.2336, 0.4343], ["Si", 0.972, 0.4732, 0.4311], ["Si", 0.2803, 0.7681, 0.4351], ["Si", 0.4749, 0.9846, 0.4362], ["Si", 0.7651, 0.271, 0.4384], ["Si", 0.5267, 0.5206, 0.4329], ["Si", 0.7304, 0.726, 0.4328], ["Si", 0.1225, 0.3725, 0.3907], ["Si", 0.3728, 0.1253, 0.3916], ["Si", 0.13, 0.8732, 0.393], ["Si", 0.3797, 0.625, 0.3911], ["Si", 0.6283, 0.3733, 0.3914], ["Si", 0.8741, 0.1256, 0.395], ["Si", 0.6241, 0.8787, 0.394], ["Si", 0.8727, 0.6226, 0.3897], ["Si", 0.9972, 0.2473, 0.3477], ["Si", 0.2502, 0.9996, 0.3474], ["Si", 0.0017, 0.7508, 0.3485], ["Si", 0.2497, 0.5005, 0.3484], ["Si", 0.5, 0.2496, 0.3483], ["Si", 0.7509, 0.0009, 0.3495], ["Si", 0.5025, 0.7525, 0.3477], ["Si", 0.7487, 0.4978, 0.3463], ["Si", 0.125, 0.125, 0.304], ["Si", 0.375, 0.375, 0.304], ["Si", 0.125, 0.625, 0.304], ["Si", 0.375, 0.875, 0.304], ["Si", 0.625, 0.125, 0.304], ["Si", 0.875, 0.375, 0.304], ["Si", 0.625, 0.625, 0.304], ["Si", 0.875, 0.875, 0.304], ["Si", 0.0, 0.0, 0.2606], ["Si", 0.25, 0.25, 0.2606], ["Si", 0.0, 0.5, 0.2606], ["Si", 0.25, 0.75, 0.2606], ["Si", 0.5, 0.0, 0.2606], ["Si", 0.75, 0.25, 0.2606], ["Si", 0.5, 0.5, 0.2606], ["Si", 0.75, 0.75, 0.2606], ["Si", 0.125, 0.375, 0.2171], ["Si", 0.375, 0.125, 0.2171], ["Si", 0.125, 0.875, 0.2171], ["Si", 0.375, 0.625, 0.2171], ["Si", 0.625, 0.375, 0.2171], ["Si", 0.875, 0.125, 0.2171], ["Si", 0.625, 0.875, 0.2171], ["Si", 0.875, 0.625, 0.2171], ["Si", 0.0, 0.25, 0.1737], ["Si", 0.25, 0.0, 0.1737], ["Si", 0.0, 0.75, 0.1737], ["Si", 0.25, 0.5, 0.1737], ["Si", 0.5, 0.25, 0.1737], ["Si", 0.75, 0.0, 0.1737], ["Si", 0.5, 0.75, 0.1737], ["Si", 0.75, 0.5, 0.1737], ["Si", 0.125, 0.125, 0.1303], ["Si", 0.375, 0.375, 0.1303], ["Si", 0.125, 0.625, 0.1303], ["Si", 0.375, 0.875, 0.1303], ["Si", 0.625, 0.125, 0.1303], ["Si", 0.875, 0.375, 0.1303], ["Si", 0.625, 0.625, 0.1303], ["Si", 0.875, 0.875, 0.1303], ["Si", 0.002, 0.998, 0.09], ["Si", 0.2523, 0.2483, 0.0899], ["Si", 0.9939, 0.5068, 0.085], ["Si", 0.2532, 0.7478, 0.0848], ["Si", 0.505, 0.9954, 0.0844], ["Si", 0.7449, 0.256, 0.0859], ["Si", 0.4942, 0.5017, 0.0868], ["Si", 0.7514, 0.75, 0.0819], ["Si", 0.1238, 0.3714, 0.0492], ["Si", 0.3789, 0.1302, 0.0459], ["Si", 0.1241, 0.878, 0.0451], ["Si", 0.3744, 0.6192, 0.0382], ["Si", 0.6127, 0.3804, 0.0413], ["Si", 0.8779, 0.1237, 0.0491], ["Si", 0.6269, 0.8746, 0.0342], ["Si", 0.8807, 0.6321, 0.0332], ["Si", 0.0256, 0.2233, 0.0079], ["Si", 0.2321, 0.0262, 0.0072], ["Si", 0.994, 0.7958, 0.992], ["Si", 0.2523, 0.4681, 0.0013], ["Si", 0.466, 0.2714, 0.998], ["Si", 0.7839, 0.9975, 0.9997], ["Si", 0.5166, 0.7214, 0.9901], ["Si", 0.7236, 0.5158, 0.9964], ["O", 0.6386, 0.9349, 0.8133], ["O", 0.8644, 0.1295, 0.8832], ["O", 0.6787, 0.6581, 0.7918], ["Al", 0.5684, 0.8995, 0.866], ["Hf", 0.4824, 0.2106, 0.6042], ["O", 0.6399, 0.6301, 0.9655], ["O", 0.2045, 0.5679, 0.797], ["O", 0.2283, 0.257, 0.678], ["O", 0.4328, 0.7541, 0.9488], ["O", 0.2565, 0.3867, 0.8884], ["O", 0.1294, 0.1288, 0.4487], ["Al", 0.2181, 0.4011, 0.5815], ["O", 0.8005, 0.4058, 0.6403], ["O", 0.2568, 0.2481, 0.591], ["Hf", 0.1434, 0.5898, 0.5168], ["Hf", 0.8841, 0.0372, 0.7382], ["Hf", 0.0119, 0.7218, 0.8868], ["O", 0.978, 0.8448, 0.6772], ["Hf", 0.7398, 0.0092, 0.5998], ["O", 0.9544, 0.5802, 0.6642], ["O", 0.6049, 0.0452, 0.8834], ["O", 0.0718, 0.4523, 0.5599], ["O", 0.9333, 0.8759, 0.8565], ["O", 0.1761, 0.1036, 0.816], ["Hf", 0.8339, 0.2268, 0.6539], ["Hf", 0.7256, 0.1537, 0.8382], ["Al", 0.6796, 0.5304, 0.7479], ["O", 0.8081, 0.3107, 0.8146], ["O", 0.1594, 0.8582, 0.7959], ["O", 0.4571, 0.3567, 0.6358], ["Hf", 0.4621, 0.3417, 0.7682], ["Hf", 0.1491, 0.9169, 0.6788], ["O", 0.7936, 0.7691, 0.6479], ["O", 0.8362, 0.4548, 0.7473], ["Hf", 0.9214, 0.8343, 0.5145], ["Hf", 0.8907, 0.4698, 0.8431], ["O", 0.7523, 0.1033, 0.9645], ["Hf", 0.2831, 0.8375, 0.9217], ["O", 0.48, 0.2688, 0.5391], ["O", 0.9632, 0.6791, 0.7415], ["O", 0.8845, 0.8965, 0.9806], ["Al", 0.1521, 0.1982, 0.6311], ["O", 0.4071, 0.893, 0.8745], ["O", 0.5602, 0.1943, 0.804], ["Hf", 0.7933, 0.2549, 0.9315], ["O", 0.2911, 0.9638, 0.9653], ["O", 0.2836, 0.295, 0.4772], ["Hf", 0.7889, 0.7972, 0.8133], ["O", 0.2346, 0.7006, 0.479], ["O", 0.3601, 0.3728, 0.9853], ["O", 0.3362, 0.5547, 0.6725], ["O", 0.9042, 0.2224, 0.7218], ["O", 0.2085, 0.7438, 0.7128], ["O", 0.3658, 0.9899, 0.7957], ["O", 0.6398, 0.1769, 0.6479], ["Al", 0.3384, 0.1501, 0.6943], ["O", 0.8924, 0.0775, 0.8023], ["O", 0.7029, 0.2252, 0.4827], ["O", 0.5574, 0.4551, 0.7161], ["Al", 0.9, 0.3151, 0.7678], ["Al", 0.5838, 0.1603, 0.5121], ["O", 0.4002, 0.0883, 0.6455], ["Hf", 0.5275, 0.0395, 0.7688], ["O", 0.3113, 0.4029, 0.7359], ["Al", 0.4846, 0.4889, 0.6662], ["O", 0.0344, 0.5375, 0.4731], ["O", 0.2975, 0.4777, 0.5407], ["O", 0.5974, 0.4478, 0.7924], ["Al", 0.3068, 0.0071, 0.8492], ["O", 0.0575, 0.5256, 0.8734], ["Al", 0.2282, 0.4248, 0.6856], ["O", 0.16, 0.4897, 0.9606], ["O", 0.9863, 0.9634, 0.4803], ["O", 0.9142, 0.6587, 0.8288], ["O", 0.8174, 0.8593, 0.7517], ["O", 0.1657, 0.4566, 0.6325], ["O", 0.9026, 0.3718, 0.8942], ["O", 0.6124, 0.0915, 0.5636], ["Al", 0.4561, 0.9349, 0.6581], ["O", 0.1388, 0.7381, 0.6296], ["O", 0.2974, 0.3417, 0.8097], ["O", 0.8727, 0.6679, 0.92], ["Al", 0.6503, 0.0446, 0.6854], ["Hf", 0.1283, 0.7105, 0.7661], ["Al", 0.2469, 0.2488, 0.8545], ["Hf", 0.0804, 0.3781, 0.9169], ["O", 0.7157, 0.5344, 0.869], ["O", 0.505, 0.2096, 0.9533], ["O", 0.568, 0.5887, 0.6347], ["O", 0.0085, 0.2784, 0.6352], ["O", 0.6535, 0.2633, 0.886], ["O", 0.1759, 0.9565, 0.8814], ["Hf", 0.2749, 0.545, 0.857], ["Hf", 0.7406, 0.5912, 0.6427], ["O", 0.627, 0.6259, 0.4469], ["O", 0.8128, 0.0352, 0.6719], ["O", 0.37, 0.1509, 0.8718], ["O", 0.3368, 0.8371, 0.653], ["O", 0.8712, 0.3746, 0.4497], ["Hf", 0.9599, 0.7568, 0.6155], ["Al", 0.3883, 0.3745, 0.5081], ["O", 0.0303, 0.3767, 0.7959], ["O", 0.8702, 0.6043, 0.5922], ["O", 0.605, 0.9411, 0.6375], ["O", 0.7956, 0.7689, 0.4782], ["Al", 0.1808, 0.4167, 0.7727], ["Al", 0.5982, 0.5636, 0.8313], ["Hf", 0.0183, 0.0543, 0.856], ["O", 0.4505, 0.1906, 0.7316], ["O", 0.7524, 0.4168, 0.9594], ["Al", 0.2662, 0.6949, 0.6614], ["O", 0.4482, 0.5795, 0.8492], ["O", 0.1303, 0.1271, 0.9905], ["O", 0.0625, 0.9914, 0.7361], ["Al", 0.5163, 0.1714, 0.9002], ["O", 0.3768, 0.8758, 0.4495], ["O", 0.5183, 0.0503, 0.4797], ["Al", 0.718, 0.65, 0.9102], ["Hf", 0.9797, 0.4562, 0.6152], ["O", 0.212, 0.6979, 0.8837], ["O", 0.1039, 0.2159, 0.8817], ["O", 0.8426, 0.1519, 0.5976], ["Al", 0.8532, 0.7641, 0.7052], ["O", 0.6947, 0.0857, 0.7398], ["O", 0.48, 0.4627, 0.4768], ["O", 0.08, 0.7833, 0.9475], ["O", 0.0413, 0.7261, 0.5439], ["O", 0.1001, 0.4647, 0.7219], ["Al", 0.2051, 0.9996, 0.7704], ["O", 0.9731, 0.2788, 0.9622], ["O", 0.8634, 0.8866, 0.5729], ["O", 0.7443, 0.6313, 0.7077], ["Al", 0.9532, 0.5336, 0.7178], ["O", 0.5204, 0.9615, 0.7094], ["O", 0.666, 0.7719, 0.8751], ["O", 0.1257, 0.0432, 0.6371], ["O", 0.2721, 0.0202, 0.7176]]}, "definitions": "The barrier for holes is the channel's valence edge less the insulator's, and that for electrons is the insulator's conduction edge less the channel's. By our own rule, the glass's valence edge passes over one filled level for every 20 anions, which in oxides usually puts it 0.2 to 0.7 eV under the highest, and with nitrogen can put it further. Its conduction edge passes over up to as many empty levels that are spread over fewer than ten atoms.", "notes_on_the_results": {"why_null": "The main method's barriers for holes are left null, as their mean misses the measurements on this pair by over 1 eV. So are any other method's that miss by as much, and any estimate that is made from them."}, "run_times": ["r²SCAN and HSE06 on the channel's crystal in our DFT code (8 atoms): 26 s on 16 vCPUs (Intel Xeon).", "melt, quench and vibrations of the glass with PET-MAD, 6 runs (110 atoms): 1,183 to 3,055 s each on 4 vCPUs (AMD EPYC, Intel Xeon).", "r²SCAN relaxation of the glass in our DFT code, 6 runs (110 atoms): 103 to 421 s each on 16 vCPUs (AMD EPYC, Intel Xeon).", "levels of the glass in our DFT code, once with HSE06 and twice with dielectric-dependent PBE0, 6 runs (110 atoms): 289 to 497 s each on 16 vCPUs (AMD EPYC).", "melt and quench of the insulator on the channel with PET-MAD, 10 runs (225 atoms): 495 to 1,260 s each on 16 vCPUs (AMD EPYC, Intel Xeon).", "r²SCAN relaxation of the stack in our DFT code, 10 runs (225 atoms): 121 to 373 s each on 16 vCPUs (AMD EPYC, Intel Xeon)."]}